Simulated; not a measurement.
{"formula": "Ca2Ir3GaGe4", "space_group": "P-4m2", "property": "electric field gradients and quadrupole couplings", "method": {"name": "r²SCAN", "program": "dft", "known_error": "These runs use's own PAW data, which differ from the ground state's."}, "notes": ["The gradients are for atoms at rest. Vzz is the tensor's principal value of largest size. A coupling is the size of eQVzz/h, for the isotope's tabulated quadrupole moment Q (Stone, IAEA, INDC(NDS)-0833, 2021). A site's number counts its element's sites in the structure's order.", "Spin–orbit coupling is left out, which can move the gradients at and beside Ir. In our tests it moved some heavy elements' by next to nothing, and Bi's in Bi₂Se₃ by over half."], "caution": "Some of these results are doubtful; see the notes after them.", "values": {"sites": {"Ca": {"Vzz_1e21_V_per_m2": 1.52, "asymmetry": 0.26, "isotope": "43Ca", "quadrupole_coupling_size_MHz": 1.5, "highest_NQR_line_MHz": 0.32}, "Ir1": {"Vzz_1e21_V_per_m2": -5.27, "asymmetry": 0.0, "Vzz_axis": "along c", "isotope": "191Ir", "quadrupole_coupling_size_MHz": 104, "highest_NQR_line_MHz": 52.0}, "Ir2": {"Vzz_1e21_V_per_m2": -10.7, "asymmetry": 0.55, "Vzz_axis": "along c (towards a neighbouring Ge)", "isotope": "191Ir", "quadrupole_coupling_size_MHz": 211, "highest_NQR_line_MHz": 110}, "Ga": {"Vzz_1e21_V_per_m2": -1.9, "asymmetry": 0.0, "isotope": "69Ga", "quadrupole_coupling_size_MHz": 7.86, "highest_NQR_line_MHz": 3.93}, "Ge1": {"Vzz_1e21_V_per_m2": -4.96, "asymmetry": 0.0, "isotope": "73Ge", "quadrupole_coupling_size_MHz": 23.5, "highest_NQR_line_MHz": 3.91}, "Ge2": {"Vzz_1e21_V_per_m2": -4.73, "asymmetry": 0.0, "isotope": "73Ge", "quadrupole_coupling_size_MHz": 22.4, "highest_NQR_line_MHz": 3.74}, "Ge3": {"Vzz_1e21_V_per_m2": 4.87, "asymmetry": 0.31, "isotope": "73Ge", "quadrupole_coupling_size_MHz": 23.1, "highest_NQR_line_MHz": 3.82}}}, "structure": {"cell": {"a": 4.168, "c": 10.54}, "sites": [["Ca", "2g", 0, 0.5, 0.2535], ["Ir", "1a", 0, 0, 0], ["Ir", "2g", 0, 0.5, 0.6256], ["Ga", "1b", 0.5, 0.5, 0], ["Ge", "1c", 0.5, 0.5, 0.5], ["Ge", "1d", 0, 0, 0.5], ["Ge", "2g", 0, 0.5, 0.8577]], "relaxed_in": "r²SCAN", "starting_structure": "a calculated one from the Alexandria database"}, "ground_state": {"method": "r²SCAN", "program": "dft", "energy_above_hull_meV_per_atom": 110, "magnetic_order": "none"}, "notes_on_the_results": {"notes": ["By Löwdin's projections in the DFT code, Ir1's d orbitals hold 8.15 electrons, and dxy + dx²−y² − (dxz + dyz)/2 − dz² is +0.03, with z along the axis of Vzz; Ir2's d orbitals hold 8.18 electrons, and dxy + dx²−y² − (dxz + dyz)/2 − dz² is 0.00, with z along the axis of Vzz. These counts move charge from anions to cations, so they compare only between sites with like neighbours, and to about 0.03 electron. A positive imbalance makes Vzz more positive, but uneven p orbitals, which aren't counted, often outweigh it.", "The gradient at Ir1 and Ir2 is less sure than the known error says.", "At Ca, Ga, Ge1, Ge2 and Ge3, a coarser mesh of k-points may change the gradient by up to a quarter, or by 0.04 × 10²¹ V/m² where it is small."]}, "run_times": {"this_property": ["r²SCAN single point with electric field gradients (10 atoms, 2,250 k-points): 2.0 min on 4 vCPUs (Intel Xeon).", "r²SCAN single point with electric field gradients on a coarser k-mesh as a check (10 atoms, 968 k-points): 83 s on 4 vCPUs (Intel Xeon).", "r²SCAN single point (10 atoms, 486 k-points): 64 s on 4 vCPUs (Intel Xeon).", "Together these used 18 vCPU-minutes."]}}